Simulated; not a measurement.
{"formula": "NaMgIn(SO4)3", "space_group": "R3c", "property": "electric field gradients and quadrupole couplings", "method": {"name": "r²SCAN", "program": "dft", "known_error": "In our tests on 74 crystals, 83 quadrupole couplings of various elements lay typically 10% from the measured ones, and within 25% four times in five, though small ones can be far off."}, "notes": ["The gradients are for atoms at rest. Vzz is the tensor's principal value of largest size. A coupling is the size of eQVzz/h, for the isotope's tabulated quadrupole moment Q (Stone, IAEA, INDC(NDS)-0833, 2021). A site's number counts its element's sites in the structure's order.", "Spin–orbit coupling is left out, which can move the gradients at and beside In. In our tests it moved some heavy elements' by next to nothing, and Bi's in Bi₂Se₃ by over half.", "The remaining notes are on the crystal's structure and ground state.", "The gap in r²SCAN is typically 20 to 30% too narrow, by our tests."], "structure": {"cell": {"a": 8.697, "c": 22.217}, "sites": [["Na", "6a", 0, 0, -0.0007], ["Mg", "6a", 0, 0, 0.1443], ["In", "6a", 0, 0, 0.3486], ["S", "18b", 0.0037, 0.3004, 0.2468], ["O", "18b", 0.0043, 0.1859, 0.9132], ["O", "18b", 0.0028, 0.2001, 0.1942], ["O", "18b", 0.1303, 0.4476, 0.9704], ["O", "18b", 0.1677, 0.4731, 0.2485]], "relaxed_in": "r²SCAN", "starting_structure": "a calculated one from the Materials Project"}, "values": {"sites": {"Na": {"Vzz_1e21_V_per_m2": -0.83, "asymmetry": 0.0, "isotope": "23Na", "quadrupole_coupling_size_MHz": 2.09, "highest_NQR_line_MHz": 1.05}, "Mg": {"Vzz_1e21_V_per_m2": -0.127, "asymmetry": 0.0, "isotope": "25Mg", "quadrupole_coupling_size_MHz": 0.613, "highest_NQR_line_MHz": 0.184}, "In": {"Vzz_1e21_V_per_m2": 1.39, "asymmetry": 0.0, "Vzz_axis": "along c", "isotope": "115In", "quadrupole_coupling_size_MHz": 26.0, "highest_NQR_line_MHz": 4.33}, "S": {"Vzz_1e21_V_per_m2": -1.86, "asymmetry": 0.47, "isotope": "33S", "quadrupole_coupling_size_MHz": 3.12, "highest_NQR_line_MHz": 1.61}, "O1": {"Vzz_1e21_V_per_m2": 14.8, "asymmetry": 0.3, "isotope": "17O", "quadrupole_coupling_size_MHz": 9.17, "highest_NQR_line_MHz": 2.7}, "O2": {"Vzz_1e21_V_per_m2": 14.0, "asymmetry": 0.1, "isotope": "17O", "quadrupole_coupling_size_MHz": 8.64, "highest_NQR_line_MHz": 2.59}, "O3": {"Vzz_1e21_V_per_m2": 15.3, "asymmetry": 0.18, "isotope": "17O", "quadrupole_coupling_size_MHz": 9.45, "highest_NQR_line_MHz": 2.82}, "O4": {"Vzz_1e21_V_per_m2": 13.9, "asymmetry": 0.14, "isotope": "17O", "quadrupole_coupling_size_MHz": 8.59, "highest_NQR_line_MHz": 2.57}}}, "ground_state": {"method": "r²SCAN", "program": "dft", "energy_above_hull_meV_per_atom": 0, "magnetic_order": "none"}, "notes_on_the_results": {"notes": ["By Löwdin's projections, In's p orbital along the axis of Vzz holds 0.37 electrons, and the two across it 0.37 each on average. These counts move charge from anions to cations, so they compare only between sites with like neighbours, and to about 0.03 electron. In our tests an imbalance of under 0.2 electron followed the gradient poorly."]}, "run_times": {"this_property": ["r²SCAN single point with electric field gradients (36 atoms, 108 k-points): 17 s on 16 vCPUs (Intel Xeon).", "r²SCAN single point (36 atoms, 108 k-points): 25 s on 16 vCPUs (Intel Xeon).", "Together these used 11 vCPU-minutes."]}}